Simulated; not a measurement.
{"title": "The resistivity that dilute F adds to NiSi", "method": "Plane-wave PAW DFT in our DFT code, at 570 eV with a Fermi–Dirac smearing of 0.1 eV. In a small cell of 64 sites, r²SCAN relaxed each defect from one or more shaken starts with no symmetry, and the lowest end was searched for lower electronic and magnetic states in each functional but LAK, which is run without spin, and only where r²SCAN finds no moment. A moment that gains under 0.01 eV is dropped. That form, and up to two within 0.2 eV of it, were then relaxed with their symmetry held in a large cell of 192 sites at the crystal's own lattice, which chose between them. The resistivity is that of a lone defect in the infinite metal, to all orders in the large cell's self-consistent potential (on 3×3×3 k-points), and is averaged over its equivalent sites and orientations. One at.% is one defect for each 100 of the crystal's atoms. Between the sites, a separate search in that small cell began from the host's own relaxed interstitials, with the guest in the place of a neighbouring host atom. Up to five of its lowest new ends were further starts, and were ranked in the large cell too. One is taken if it's lower by about 0.02 eV or more. PBEsol, RPBE and LAK take the same structure, scaled to their own volume of the crystal. It's the cold, dilute limit, with no phonons, clusters or Kondo effect, and with no spin–orbit coupling unless that is named.", "our tests": "In our r²SCAN tests on about ten symmetric defects in six good metals, a denser mesh or a smearing of 0.04 eV changed the resistivity by at most 2%, and a cell of half the size by at most 4% (or 5% for one very weak scatterer). On 28 impurities' places, about twice as many fresh starts of the same kinds found nothing lower by more than about 0.01 eV, but other kinds of start often did. The functionals' spread is no bound on the error. Every guest between the sites also had a separate search, which began with it in a host atom's place. That found a lower form for about one in twelve, all in compounds, and their records give that form or tell of it. About half of all the guests between the sites also had a wider search in VASP, which led to a form lower than ours for about 4% of them, so some of the rest probably have one too. Where H, B, C, N, O, F, P, S, Cl or Ar stands for a host atom, it was also searched from farther off that site. That found a lower form or pair at about one site in five, as their records say. Other guests had that search only in a few roomy hosts. About 600 of the searched sites also had a wider search in VASP, which led to a still lower form or pair at about 4% of them, so some of the rest probably have one too.", "lab check": "This method passed its lab check on elemental metals. The main method differed from the measured residual resistivities of 67 solutes and vacancies, in 12 elemental metals, by 30% on average, where our limit for passing is 35%. The 6 vacancies were off by a factor of 1.6 on average (5 too high), and the 12 solutes in cobalt by a factor of 1.6 on average (11 too low). The worst was a magnetic solute, too low by a factor of 4.9 in r²SCAN, but within a quarter in three other functionals. The main method differed from 6 less certain values, among them Ru's only two, by a factor of 2.3 on average. We found no measurement for Rh, Ir or a compound.", "host": {"formula": "NiSi", "structure": "MnP type", "space group": "Pnma (62)", "a, b and c in r²SCAN, Å": [5.112, 3.343, 5.573]}, "defects": [{"defect": "F between the sites", "the added resistivity in the dilute limit, in µΩ·cm per at.%, as a mean over directions": {"r²SCAN": 18.7, "PBEsol": 17.5, "RPBE": 17.7, "LAK": 19.5}, "the methods' range, as % of their mean": 11, "that resistivity along each axis, in r²SCAN": {"a": 14.4, "b": 20.0, "c": 21.7}, "that resistivity from the small cell, in r²SCAN": {"relaxed": 18.7}, "the relaxed defect, in r²SCAN": {"nearest atoms' distances from it, Å (and those of their sites in the perfect crystal)": ["1 Si at 1.63 (0.79)", "1 Ni at 1.99 (1.65)"], "largest move of a host atom, Å": 0.86, "swelling of the crystal at a fixed number of sites, Å³, from the stress": 15.6, "Bader charge, e": -0.93, "host atoms' median Bader charges, e": {"Ni": -0.52, "Si": 0.53}}, "search": {"starts": 8, "of which ended in this form": 5, "next lowest ends, in r²SCAN": [{"eV higher, in the large cell": 0.08, "nearest atoms": {"Si": 1, "Ni": 1}, "shortest distance, Å": 1.67}, {"eV higher, in the large cell": 0.21, "nearest atoms": {"Si": 2}, "shortest distance, Å": 1.79}]}, "doubts": ["Some of these results are doubtful; see the notes after them."], "notes_on_the_results": {"doubts": ["A host atom has moved 0.86 Å from its site, so the name says only how the defect began, and the method is less reliable for it."]}}, {"defect": "F bound to a vacancy on the Ni site", "the added resistivity in the dilute limit, in µΩ·cm per at.%, as a mean over directions": {"r²SCAN": 17.7, "PBEsol": 17.2, "RPBE": 17.6, "LAK": 18.3}, "the methods' range, as % of their mean": 6, "that resistivity along each axis, in r²SCAN": {"a": 13.0, "b": 18.1, "c": 22.0}, "that resistivity from the small cell, in r²SCAN": {"relaxed": 17.2, "with the host's atoms left on their sites": 14.7}, "the relaxed defect, in r²SCAN": {"nearest atoms' distances from it, Å (and those of their sites in the perfect crystal)": ["1 Si at 1.81 (1.50)", "1 Si at 1.81 (1.69)"], "largest move of a host atom, Å": 0.33, "distance from the site's middle, Å": 1.05, "swelling of the crystal at a fixed number of sites, Å³, from the stress": 5.1, "Bader charge, e": -1.0, "host atoms' median Bader charges, e": {"Ni": -0.52, "Si": 0.52}}, "search": {"starts": 7, "of which ended in this form": 4, "next lowest ends, in r²SCAN": [{"eV higher, in the small cell": 0.51, "nearest atoms": {"Si": 1}, "shortest distance, Å": 1.7}]}}, {"defect": "F on the Si site", "the added resistivity in the dilute limit, in µΩ·cm per at.%, as a mean over directions": {"r²SCAN": 28.4, "PBEsol": 28.0, "RPBE": 28.5, "LAK": 29.0}, "the methods' range, as % of their mean": 4, "that resistivity along each axis, in r²SCAN": {"a": 26.4, "b": 26.5, "c": 32.3}, "that resistivity from the small cell, in r²SCAN": {"relaxed": 29.1, "with the host's atoms left on their sites": 30.4}, "the relaxed defect, in r²SCAN": {"nearest atoms' distances from it, Å (and those of their sites in the perfect crystal)": ["1 Ni at 2.00 (1.86)", "2 Ni at 2.12 (2.02)"], "largest move of a host atom, Å": 0.16, "distance from the site's middle, Å": 0.62, "swelling of the crystal at a fixed number of sites, Å³, from the stress": 1.5, "Bader charge, e": -0.75, "host atoms' median Bader charges, e": {"Ni": -0.52, "Si": 0.52}}, "search": {"starts": 7, "of which ended in this form": 5, "next lowest ends, in r²SCAN": [{"eV higher, in the small cell": 0.34, "nearest atoms": {"Si": 1, "Ni": 1}, "shortest distance, Å": 1.84}]}}], "where it sits": {"about": "Each place's energy over the lowest one's, in eV, with any host atom that it replaces returned to the crystal. Vibrations are left out, and this doesn't say how much dissolves. The energies depend on the host's chemical potentials, and are given at the two outer bounds, where one of its own point defects costs nothing. A compound that forms a second phase first can stop an eV or more short of either. A functional is left out if those defects lack it, or if in it they would form by themselves. A place that is lowest at both bounds is lowest at any composition, and otherwise these don't settle it.", "at the bound that is rich in Ni": {"between the sites": {"r²SCAN": 1.85, "PBEsol": 1.65, "RPBE": 1.61}, "bound to a vacancy on the Ni site": {"r²SCAN": 2.23, "PBEsol": 1.8, "RPBE": 1.88}, "on the Si site": {"r²SCAN": 0.0, "PBEsol": 0.0, "RPBE": 0.0}}, "at the bound that is rich in Si": {"between the sites": {"r²SCAN": 1.73, "PBEsol": 1.92, "RPBE": 1.6}, "bound to a vacancy on the Ni site": {"r²SCAN": 0.0, "PBEsol": 0.0, "RPBE": 0.0}, "on the Si site": {"r²SCAN": 1.98, "PBEsol": 2.33, "RPBE": 1.87}}, "halfway between those": {"between the sites": {"r²SCAN": 0.8, "PBEsol": 0.88, "RPBE": 0.67}, "bound to a vacancy on the Ni site": {"r²SCAN": 0.12, "PBEsol": 0.0, "RPBE": 0.0}, "on the Si site": {"r²SCAN": 0.0, "PBEsol": 0.26, "RPBE": 0.0}}}, "series": ["The resistivity of F between the sites in conductors for wiring", "The resistivity of foreign atoms between the sites of NiSi", "The resistivity of F in place of an atom in conductors for wiring", "The resistivity of foreign atoms on the Ni site of NiSi", "The resistivity of foreign atoms on the Si site of NiSi"], "structures, in r²SCAN": {"crystal": {"primitive vectors, Å": [[0.0, -3.3428, 0.0], [-5.1118, 0.0, 0.0], [0.0, 0.0, -5.5733]], "atoms, Å": ["Ni -5.0729 -2.5071 -1.7332", "Ni -2.5949 -0.8357 -4.5198", "Ni -0.039 -0.8357 -3.8401", "Ni -2.517 -2.5071 -1.0535", "Si -4.1978 -2.5071 -5.1098", "Si -3.47 -0.8357 -2.3232", "Si -0.914 -0.8357 -0.4635", "Si -1.6419 -2.5071 -3.2501"], "supercell, in primitive vectors": [[-3, 2, 0], [-3, -2, 0], [3, 0, 2]]}, "F between the sites": {"place in the crystal, Å": [-0.965, -0.235, -0.975], "nearest atoms, from there": ["F 0 0 0", "Si -0.033 -1.361 0.903", "Ni 1.212 1.298 -0.9", "Ni -1.685 1.288 -0.15", "Si -0.654 1.17 -2.313", "Si 1.949 1.123 1.475", "Ni 1.061 -2.462 -0.772", "Si 0.074 2.765 0.499", "Ni -1.732 -0.733 2.159", "Si -2.515 -0.578 -1.304", "Ni -1.677 -2.384 -0.082", "Ni 0.952 -0.612 2.765", "Si 2.604 -0.619 -1.355", "Ni 0.928 -0.582 -2.864", "Si -0.656 -2.269 -2.25", "Si 2.026 -2.31 1.505", "Si -0.694 1.038 3.276", "Si -3.218 1.051 1.461", "Ni 3.59 1.074 -0.092", "Ni -1.622 2.738 2.025", "Ni -1.618 -0.586 -3.516", "Ni 0.921 2.746 2.713", "Si -2.543 2.811 -1.42", "Si 0.032 -4.025 0.546", "Ni 3.502 -0.589 2.03", "Si 2.682 2.82 -1.4", "Ni 0.95 2.815 -2.921"]}, "F bound to a vacancy on the Ni site": {"place in the crystal, Å": [-5.073, -2.507, -1.733], "nearest atoms, from there": ["F 0.076 0.368 0.984", "Si -1.559 -0.008 -1.392", "Si 1.618 -1.643 -0.576", "Si -1.061 1.745 1.268", "Si -1.139 -1.772 1.217", "Si 1.658 1.686 -0.644", "Si 1.096 0.019 2.441", "Ni -2.622 -0.013 0.691", "Ni -0.073 1.695 -2.12", "Ni -0.069 -1.699 -2.118", "Ni 2.679 0.001 0.675", "Ni -0.002 -3.278 -0.01", "Ni -0.009 3.301 -0.01", "Si 0.866 -0.004 -3.345", "Si 3.434 -0.001 -1.509", "Ni -0.086 -1.652 3.42", "Ni -0.081 1.7 3.512", "Si -3.506 1.665 -0.587", "Si -3.517 -1.692 -0.575", "Si -1.687 3.324 -1.531", "Si -1.695 -3.332 -1.521", "Si 0.854 3.317 2.175", "Si 0.865 -3.328 2.17", "Ni 2.477 -1.667 -2.785", "Ni 2.483 1.667 -2.812", "Ni 2.503 -1.721 2.769", "Ni 2.508 1.725 2.793"]}, "F on the Si site": {"place in the crystal, Å": [-4.198, -2.507, -5.11], "nearest atoms, from there": ["F 0.623 0 0.016", "Ni 1.696 0 -1.675", "Ni -1.03 1.725 1.325", "Ni -1.03 -1.725 1.325", "Ni -0.925 0 -2.286", "Ni 1.635 -1.744 0.671", "Ni 1.635 1.744 0.671", "Si -1.773 -1.62 -0.896", "Si -1.773 1.62 -0.896", "Si -2.536 0 1.843", "Si 2.566 0 1.91", "Si -0.01 -3.29 0.01", "Si -0.01 3.29 0.01", "Si 0.695 -1.669 2.794", "Si 0.695 1.669 2.794", "Si 0.693 1.663 -2.817", "Si 0.693 -1.663 -2.817", "Ni -0.877 0 3.371", "Ni -3.42 0 -1.523", "Si 3.289 1.673 -0.929", "Si 3.289 -1.673 -0.929", "Ni -3.514 1.67 0.588", "Ni -3.514 -1.67 0.588", "Ni 1.675 3.304 -1.518", "Ni 1.675 -3.304 -1.518", "Ni -0.881 3.335 -2.2", "Ni -0.881 -3.335 -2.2"]}}, "run_times": ["r²SCAN relaxation of the perfect crystal in our DFT code (8 atoms): 19 s on 8 vCPUs (AMD EPYC).", "r²SCAN relaxations from several starts, without symmetry, in our DFT code, 4 runs (64 to 65 atoms): 248 to 2,709 s each on 16 vCPUs (AMD EPYC).", "r²SCAN relaxation in our DFT code, 5 runs (192 to 193 atoms): 476 to 730 s each on 16 vCPUs (AMD EPYC, Intel Xeon 6975P-C).", "r²SCAN search for lower electronic states in our DFT code, 3 runs (64 to 65 atoms): 535 to 606 s each on 16 vCPUs (AMD EPYC).", "PBEsol stresses of the perfect crystal, for its volume, in our DFT code (8 atoms): 35 s on 8 vCPUs (AMD EPYC).", "PBEsol search for lower electronic states in our DFT code, 3 runs (64 to 65 atoms): 201 to 269 s each on 16 vCPUs (AMD EPYC).", "RPBE stresses of the perfect crystal, for its volume, in our DFT code (8 atoms): 35 s on 8 vCPUs (AMD EPYC).", "RPBE search for lower electronic states in our DFT code, 3 runs (64 to 65 atoms): 181 to 366 s each on 16 vCPUs (AMD EPYC).", "r²SCAN residual resistivity in our DFT code, 7 runs (64 to 193 atoms): 137 to 710 s each on 16 vCPUs (AMD EPYC).", "PBEsol residual resistivity in our DFT code, 2 runs (192 to 193 atoms): 353 to 477 s each on 16 vCPUs (AMD EPYC).", "RPBE residual resistivity in our DFT code, 2 runs (192 to 193 atoms): 445 to 453 s each on 16 vCPUs (AMD EPYC).", "LAK stresses of the perfect crystal, for its volume, in our DFT code (8 atoms): 39 s on 8 vCPUs (AMD EPYC).", "LAK residual resistivity in our DFT code, 3 runs (192 to 193 atoms): 405 to 580 s each on 16 vCPUs (AMD EPYC).", "r²SCAN single point on the perfect supercell in our DFT code, 2 runs (64 to 192 atoms): 13 to 29 s each on 16 vCPUs (AMD EPYC).", "PBEsol single point on the perfect supercell in our DFT code (192 atoms): 24 s on 16 vCPUs (AMD EPYC).", "RPBE single point on the perfect supercell in our DFT code (192 atoms): 25 s on 16 vCPUs (AMD EPYC).", "r²SCAN stresses of the perfect crystal, for its volume, in our DFT code (8 atoms): 59 s on 8 vCPUs (AMD EPYC).", "r²SCAN residual resistivity in our DFT code, in which at least one calculation stopped for want of memory: 556 s on 16 vCPUs (AMD EPYC).", "r²SCAN residual resistivity in our DFT code (192 atoms): 23 s on one H200.", "PBEsol residual resistivity in our DFT code, in which at least one calculation stopped for want of memory: 369 s on 16 vCPUs (AMD EPYC).", "PBEsol residual resistivity in our DFT code (192 atoms): 18 s on one H200.", "RPBE residual resistivity in our DFT code, in which at least one calculation stopped for want of memory: 399 s on 16 vCPUs (AMD EPYC).", "RPBE residual resistivity in our DFT code (192 atoms): 23 s on one H200."]}